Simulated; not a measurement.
{"formula": "BaCoOsO6", "space_group": "P312", "property": "band gap", "method": {"name": "HSE06, without phonons or spin–orbit coupling", "program": "dft", "known_error": "In our one test on a magnet of a 4d or 5d metal HSE06's gap was about 2 eV wider than the measured one, and in 44 magnetic insulators of 3d metals it missed by 0.7 eV on average."}, "notes": ["Whether the gap is direct is judged in the zone of the magnetic cell, which is twice as large as the crystal's primitive cell and folds its bands.", "If this gap lies between the filled and the empty d levels of Co, HSE06 may overstate it, since in pyrite it sets such levels over 1 eV farther apart than GW does (Zhang and Jiang, 2021, Front. Chem. 9, 747972).", "Spin–orbit coupling, which is left out, may change this gap.", "An atomic sphere holds only a third to three quarters of a 4d or 5d ion's spin.", "The remaining notes are on the crystal's structure and ground state.", "The magnetic orders were compared without spin–orbit coupling, which is strong on Os, and can change which is lowest.", "r²SCAN+U can choose the wrong magnetic order, or give one to a crystal that really has none."], "caution": "Some of these results are doubtful; see the notes after them.", "values": {"band_gap_eV": 1.79, "gap_type": "indirect", "least_direct_gap_eV": 1.93, "band_gap_with_spin_orbit_eV": null, "sizes_of_the_largest_moments_within_atomic_spheres_μB": {"Os": 0.45}}, "structure": {"cell": {"a": 5.085, "c": 5.664}, "sites": [["Ba", "1a", 0, 0, 0], ["Co", "1d", "1/3", "2/3", 0.5], ["Os", "1f", "2/3", "1/3", 0.5], ["O", "6l", -0.0006, 0.3942, 0.6864]], "relaxed_in": "r²SCAN+U (U = 2.3 eV on Co)", "starting_structure": "a calculated one from the Alexandria database"}, "ground_state": {"method": "r²SCAN+U", "program": "dft", "energy_above_hull_meV_per_atom": 27, "band_gap_eV": 0.73, "band_gap_with_spin_orbit_eV": 0.61, "magnetic_order": "antiferromagnetic"}, "notes_on_the_results": {"notes": ["HSE06 can hold up moments and open a false gap in a compound of a 4d or 5d metal that is really a metal, as many ruthenates and molybdates are.", "HSE06 with spin–orbit coupling isn't set up here for magnets. The change that the coupling makes in r²SCAN+U would leave a gap of 1.68 eV, but what it does to this partly filled shell there needn't hold in HSE06."]}, "run_times": {"this_property": ["HSE06 single point with band energies (18 atoms, 32 k-points, bands at 2 k-points, spin-polarised): 56 s on 16 vCPUs (AMD EPYC)."]}}